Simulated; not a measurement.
{"series": "A free film of antipolar orthorhombic (Pbca) ZrO2 with (211) faces, 5 layers of cations thick, bare", "what_changes": "the strain", "about": "These values are gathered from the members' own records, and the series may have further members that aren't given here. A pair of members is compared in the methods that have both. The methods disagree on it if two put it in opposite orders, each by more than any stated margin, and it's otherwise too close to tell if one is within that margin. Signs are counted likewise. A percentage is null where the mean size is within the margin. Agreement between methods doesn't show that they're right.", "quantities": [{"quantity": "the mean surface energy of its two faces, in J/m²", "methods_and_checks": ["Single points, in VASP unless another code is named, on r²SCAN+rVV10 structures that the learned potential PET-MAD searched, at 0 K with static nuclei. One-shot HSE06 is HSE06's energy and levels on r²SCAN+rVV10's orbitals, without self-consistency. r²SCAN+rVV10's bare surface energies, as means over Wulff shapes, against 17 measured on oxides, nearly all by calorimetry on powders: 28% off on average (our mark is 25%), and 7 are too large in size; the changes between them are 79% off (mark 50%), and 37 of 49 go the right way. This missed our marks. The measurements disagree too: monoclinic ZrO2 has 3.45 J/m² by its heat of solution (Radha et al., 2009), and 1.93 by that of adsorbing water (Drazin and Castro, 2015). r²SCAN+rVV10's shifts of the outer atoms, against 18 from diffraction on TiO2, Al2O3, MgO and ZnO: 64% off on average (our mark is 40%), and 12 are too large in size; 16 of 18 have the right sign. This missed our marks. A search with twice the effort, from another seed, found a lower form, by over 0.02 J/m², in 0 of 40 bare films that keep their phase. The largest gain was 0.00 J/m², or 0% of their mean surface energy. The records give the forms so found, but a film with no such start may have missed as much."], "members": [{"member": "at -3% biaxial strain", "r²SCAN+rVV10": 1.311, "r²SCAN": 1.053, "PBEsol": 1.014, "LDA": 1.282, "one-shot HSE06": 0.969}, {"member": "at -1.5% biaxial strain", "r²SCAN+rVV10": 1.414, "r²SCAN": 1.165, "PBEsol": 1.119, "LDA": 1.369, "one-shot HSE06": 1.062}, {"member": "at its crystal's own lattice", "r²SCAN+rVV10": 1.485, "r²SCAN": 1.244, "PBEsol": 1.193, "LDA": 1.434, "one-shot HSE06": 1.147}, {"member": "at +1.5% biaxial strain", "note": "A film that we count as having left this phase is 0.05 J/m² lower in r²SCAN+rVV10.", "r²SCAN+rVV10": 1.541, "r²SCAN": 1.306, "PBEsol": 1.253, "LDA": 1.489, "one-shot HSE06": 1.211}, {"member": "at +3% biaxial strain", "note": "A film that we count as having left this phase is 0.10 J/m² lower in r²SCAN+rVV10. It may be partway to the monoclinic (P2₁/c) phase, whose crystal, turned and evenly strained, fits its middle better than its own does: the atoms are a root-mean-square 0.26 Å off, against 0.38.", "r²SCAN+rVV10": 1.532, "r²SCAN": 1.309, "PBEsol": 1.197, "LDA": 1.383, "one-shot HSE06": 1.173}, {"member": "with its lattice free", "r²SCAN+rVV10": 1.44, "r²SCAN": 1.214, "PBEsol": 1.132, "LDA": 1.324, "one-shot HSE06": 1.09}], "agreement": {"margin": 0.02, "all methods": {"on_each_member's_sign": {"agree": 6, "disagree": 0}, "on_each_pair's_order": {"agree": 11, "disagree": 2, "too_close_to_tell": 2}}, "r²SCAN against r²SCAN+rVV10": {"on_each_member's_sign": {"agree": 6, "disagree": 0}, "on_each_pair's_order": {"agree": 14, "disagree": 0, "too_close_to_tell": 1}, "mean_difference": -0.239, "mean_absolute_difference_as_percent_of_the_mean_size": 16.4, "mean_absolute_difference_in_changes_between_members_as_percent_of_their_mean_size": 16.1}, "PBEsol against r²SCAN+rVV10": {"on_each_member's_sign": {"agree": 6, "disagree": 0}, "on_each_pair's_order": {"agree": 12, "disagree": 0, "too_close_to_tell": 3}, "mean_difference": -0.302, "mean_absolute_difference_as_percent_of_the_mean_size": 20.8, "mean_absolute_difference_in_changes_between_members_as_percent_of_their_mean_size": 18.4}, "LDA against r²SCAN+rVV10": {"on_each_member's_sign": {"agree": 6, "disagree": 0}, "on_each_pair's_order": {"agree": 11, "disagree": 2, "too_close_to_tell": 2}, "mean_difference": -0.0737, "mean_absolute_difference_as_percent_of_the_mean_size": 5.1, "mean_absolute_difference_in_changes_between_members_as_percent_of_their_mean_size": 52.6}, "one-shot HSE06 against r²SCAN+rVV10": {"on_each_member's_sign": {"agree": 6, "disagree": 0}, "on_each_pair's_order": {"agree": 14, "disagree": 0, "too_close_to_tell": 1}, "mean_difference": -0.345, "mean_absolute_difference_as_percent_of_the_mean_size": 23.7, "mean_absolute_difference_in_changes_between_members_as_percent_of_their_mean_size": 12.6}}}, {"quantity": "the film's energy over the compound's usual crystal, in meV per cation", "methods_and_checks": ["Single points, in VASP unless another code is named, on r²SCAN+rVV10 structures that the learned potential PET-MAD searched, at 0 K with static nuclei. One-shot HSE06 is HSE06's energy and levels on r²SCAN+rVV10's orbitals, without self-consistency. r²SCAN+rVV10's bare surface energies, as means over Wulff shapes, against 17 measured on oxides, nearly all by calorimetry on powders: 28% off on average (our mark is 25%), and 7 are too large in size; the changes between them are 79% off (mark 50%), and 37 of 49 go the right way. This missed our marks. The measurements disagree too: monoclinic ZrO2 has 3.45 J/m² by its heat of solution (Radha et al., 2009), and 1.93 by that of adsorbing water (Drazin and Castro, 2015). r²SCAN+rVV10's shifts of the outer atoms, against 18 from diffraction on TiO2, Al2O3, MgO and ZnO: 64% off on average (our mark is 40%), and 12 are too large in size; 16 of 18 have the right sign. This missed our marks. A search with twice the effort, from another seed, found a lower form, by over 0.02 J/m², in 0 of 40 bare films that keep their phase. The largest gain was 0.00 J/m², or 0% of their mean surface energy. The records give the forms so found, but a film with no such start may have missed as much."], "members": [{"member": "at -3% biaxial strain", "r²SCAN+rVV10": 454.9, "r²SCAN": 415.7, "PBEsol": 378.1, "LDA": 399.9, "one-shot HSE06": 391.2}, {"member": "at -1.5% biaxial strain", "r²SCAN+rVV10": 431.0, "r²SCAN": 386.6, "PBEsol": 362.2, "LDA": 399.2, "one-shot HSE06": 364.4}, {"member": "at its crystal's own lattice", "r²SCAN+rVV10": 443.0, "r²SCAN": 393.2, "PBEsol": 380.0, "LDA": 434.1, "one-shot HSE06": 380.4}, {"member": "at +1.5% biaxial strain", "note": "A film that we count as having left this phase is 0.05 J/m² lower in r²SCAN+rVV10.", "r²SCAN+rVV10": 490.4, "r²SCAN": 435.0, "PBEsol": 430.7, "LDA": 502.1, "one-shot HSE06": 429.8}, {"member": "at +3% biaxial strain", "note": "A film that we count as having left this phase is 0.10 J/m² lower in r²SCAN+rVV10. It may be partway to the monoclinic (P2₁/c) phase, whose crystal, turned and evenly strained, fits its middle better than its own does: the atoms are a root-mean-square 0.26 Å off, against 0.38.", "r²SCAN+rVV10": 551.3, "r²SCAN": 492.1, "PBEsol": 476.7, "LDA": 551.3, "one-shot HSE06": 481.0}, {"member": "with its lattice free", "r²SCAN+rVV10": 430.2, "r²SCAN": 384.8, "PBEsol": 362.7, "LDA": 402.8, "one-shot HSE06": 364.2}], "agreement": {"margin": 3.0, "all methods": {"on_each_member's_sign": {"agree": 6, "disagree": 0}, "on_each_pair's_order": {"agree": 11, "disagree": 1, "too_close_to_tell": 3}}, "r²SCAN against r²SCAN+rVV10": {"on_each_member's_sign": {"agree": 6, "disagree": 0}, "on_each_pair's_order": {"agree": 14, "disagree": 0, "too_close_to_tell": 1}, "mean_difference": -48.9, "mean_absolute_difference_as_percent_of_the_mean_size": 10.5, "mean_absolute_difference_in_changes_between_members_as_percent_of_their_mean_size": 17.3}, "PBEsol against r²SCAN+rVV10": {"on_each_member's_sign": {"agree": 6, "disagree": 0}, "on_each_pair's_order": {"agree": 13, "disagree": 0, "too_close_to_tell": 2}, "mean_difference": -68.4, "mean_absolute_difference_as_percent_of_the_mean_size": 14.7, "mean_absolute_difference_in_changes_between_members_as_percent_of_their_mean_size": 15.3}, "LDA against r²SCAN+rVV10": {"on_each_member's_sign": {"agree": 6, "disagree": 0}, "on_each_pair's_order": {"agree": 11, "disagree": 1, "too_close_to_tell": 3}, "mean_difference": -18.6, "mean_absolute_difference_as_percent_of_the_mean_size": 4.8, "mean_absolute_difference_in_changes_between_members_as_percent_of_their_mean_size": 56.2}, "one-shot HSE06 against r²SCAN+rVV10": {"on_each_member's_sign": {"agree": 6, "disagree": 0}, "on_each_pair's_order": {"agree": 14, "disagree": 0, "too_close_to_tell": 1}, "mean_difference": -65.0, "mean_absolute_difference_as_percent_of_the_mean_size": 13.9, "mean_absolute_difference_in_changes_between_members_as_percent_of_their_mean_size": 7.9}}}, {"quantity": "the film's gap, in eV", "methods_and_checks": ["Single points, in VASP unless another code is named, on r²SCAN+rVV10 structures that the learned potential PET-MAD searched, at 0 K with static nuclei. One-shot HSE06 is HSE06's energy and levels on r²SCAN+rVV10's orbitals, without self-consistency. The crystals' ionisation energies in HSE06, one-shot or self-consistent, against 9 from photoemission on oxides and GaN: 7% off on average (our mark is 10%), and 3 are too large in size; the changes between them are 71% off (mark 50%), and 24 of 27 go the right way. This missed our marks. A search with twice the effort, from another seed, found a lower form, by over 0.02 J/m², in 0 of 40 bare films that keep their phase. The largest gain was 0.00 J/m², or 0% of their mean surface energy. The records give the forms so found, but a film with no such start may have missed as much. One-shot gaps are wider than self-consistent ones by 10% in TiO2, 32% in CeO2, and within 5% of them in our other compounds that had both."], "members": [{"member": "at -3% biaxial strain", "r²SCAN+rVV10": 4.38, "one-shot HSE06": 5.58}, {"member": "at -1.5% biaxial strain", "r²SCAN+rVV10": 4.02, "one-shot HSE06": 5.21}, {"member": "at its crystal's own lattice", "r²SCAN+rVV10": 4.0, "one-shot HSE06": 5.19}, {"member": "at +1.5% biaxial strain", "note": "A film that we count as having left this phase is 0.05 J/m² lower in r²SCAN+rVV10.", "r²SCAN+rVV10": 3.97, "one-shot HSE06": 5.17}, {"member": "at +3% biaxial strain", "note": "A film that we count as having left this phase is 0.10 J/m² lower in r²SCAN+rVV10. It may be partway to the monoclinic (P2₁/c) phase, whose crystal, turned and evenly strained, fits its middle better than its own does: the atoms are a root-mean-square 0.26 Å off, against 0.38.", "r²SCAN+rVV10": 4.28, "one-shot HSE06": 5.48}, {"member": "with its lattice free", "r²SCAN+rVV10": 4.02, "one-shot HSE06": 5.21}], "agreement": {"margin": 0.05, "one-shot HSE06 against r²SCAN+rVV10": {"on_each_member's_sign": {"agree": 6, "disagree": 0}, "on_each_pair's_order": {"agree": 9, "disagree": 0, "too_close_to_tell": 6}, "mean_difference": 1.2, "mean_absolute_difference_as_percent_of_the_mean_size": 29.1, "mean_absolute_difference_in_changes_between_members_as_percent_of_their_mean_size": 3.1}}}, {"quantity": "the crystal's ionisation energy through the film's faces, as their mean, in eV", "methods_and_checks": ["Single points, in VASP unless another code is named, on r²SCAN+rVV10 structures that the learned potential PET-MAD searched, at 0 K with static nuclei. One-shot HSE06 is HSE06's energy and levels on r²SCAN+rVV10's orbitals, without self-consistency. The crystals' ionisation energies in HSE06, one-shot or self-consistent, against 9 from photoemission on oxides and GaN: 7% off on average (our mark is 10%), and 3 are too large in size; the changes between them are 71% off (mark 50%), and 24 of 27 go the right way. This missed our marks. A search with twice the effort, from another seed, found a lower form, by over 0.02 J/m², in 0 of 40 bare films that keep their phase. The largest gain was 0.00 J/m², or 0% of their mean surface energy. The records give the forms so found, but a film with no such start may have missed as much. One-shot gaps are wider than self-consistent ones by 10% in TiO2, 32% in CeO2, and within 5% of them in our other compounds that had both."], "members": [{"member": "at -3% biaxial strain", "r²SCAN+rVV10": 7.01, "one-shot HSE06": 7.77}, {"member": "at -1.5% biaxial strain", "r²SCAN+rVV10": 7.54, "one-shot HSE06": 8.3}, {"member": "at its crystal's own lattice", "r²SCAN+rVV10": 7.42, "one-shot HSE06": 8.17}, {"member": "at +1.5% biaxial strain", "note": "A film that we count as having left this phase is 0.05 J/m² lower in r²SCAN+rVV10.", "r²SCAN+rVV10": 7.27, "one-shot HSE06": 8.02}, {"member": "at +3% biaxial strain", "note": "A film that we count as having left this phase is 0.10 J/m² lower in r²SCAN+rVV10. It may be partway to the monoclinic (P2₁/c) phase, whose crystal, turned and evenly strained, fits its middle better than its own does: the atoms are a root-mean-square 0.26 Å off, against 0.38.", "r²SCAN+rVV10": 6.81, "one-shot HSE06": 7.55}, {"member": "with its lattice free", "r²SCAN+rVV10": 7.43, "one-shot HSE06": 8.18}], "agreement": {"margin": 0.05, "one-shot HSE06 against r²SCAN+rVV10": {"on_each_member's_sign": {"agree": 6, "disagree": 0}, "on_each_pair's_order": {"agree": 14, "disagree": 0, "too_close_to_tell": 1}, "mean_difference": 0.752, "mean_absolute_difference_as_percent_of_the_mean_size": 10.4, "mean_absolute_difference_in_changes_between_members_as_percent_of_their_mean_size": 2.6}}}, {"quantity": "the mean surface stress, in N/m", "methods_and_checks": ["Single points, in VASP unless another code is named, on r²SCAN+rVV10 structures that the learned potential PET-MAD searched, at 0 K with static nuclei. One-shot HSE06 is HSE06's energy and levels on r²SCAN+rVV10's orbitals, without self-consistency. It hasn't been checked against measurements. A search with twice the effort, from another seed, found a lower form, by over 0.02 J/m², in 0 of 40 bare films that keep their phase. The largest gain was 0.00 J/m², or 0% of their mean surface energy. The records give the forms so found, but a film with no such start may have missed as much."], "members": [{"member": "at -3% biaxial strain", "r²SCAN+rVV10": 6.15}, {"member": "at -1.5% biaxial strain", "r²SCAN+rVV10": 3.96}, {"member": "at its crystal's own lattice", "r²SCAN+rVV10": 3.62}, {"member": "at +1.5% biaxial strain", "note": "A film that we count as having left this phase is 0.05 J/m² lower in r²SCAN+rVV10.", "r²SCAN+rVV10": 3.27}, {"member": "at +3% biaxial strain", "note": "A film that we count as having left this phase is 0.10 J/m² lower in r²SCAN+rVV10. It may be partway to the monoclinic (P2₁/c) phase, whose crystal, turned and evenly strained, fits its middle better than its own does: the atoms are a root-mean-square 0.26 Å off, against 0.38.", "r²SCAN+rVV10": -1.83}]}]}